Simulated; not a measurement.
{"formula": "ZnInF5", "space_group": "C2/c", "property": "elastic stiffness", "method": {"name": "r²SCAN, from the stresses under strains of about 1% with the atoms relaxed, at 0 K", "program": "dft", "known_error": "In our tests of r²SCAN on semiconductors and insulators without moments, the bulk modulus was typically 6% from the measured one (167 crystals), and the shear modulus 4%, mostly too high (57)."}, "notes": ["The constants are the independent ones, in Voigt's notation, with x along a and y in the plane of a and b.", "The first three moduli are a polycrystal's, as Hill's means of Reuss's and Voigt's bounds, and they give the sound speeds and the Debye temperature. The hydrostatic bulk modulus is a single crystal's, in the limit of zero pressure. The minimum conductivity is Cahill's estimate of what vibrations alone would carry in the same solid fully disordered, at high temperature, and isn't the crystal's.", "An elastically stable crystal can still have unstable vibrations.", "The remaining notes are on the crystal's structure and ground state.", "The gap of a halide in r²SCAN is typically 25 to 35% too narrow, by our tests."], "caution": "Some of these results are doubtful; see the notes after them.", "structure": {"cell": {"a": 8.703, "b": 6.498, "c": 7.307, "beta": 114.04}, "sites": [["Zn", "4a", 0, 0, 0], ["In", "4e", 0, 0.4495, 0.25], ["F", "4e", 0, 0.1174, 0.25], ["F", "8f", 0.0166, 0.3145, 0.9617], ["F", "8f", 0.2463, 0.043, 0.6337]], "relaxed_in": "r²SCAN", "starting_structure": "a calculated one from the Alexandria database"}, "values": {"bulk_modulus_GPa": 99.8, "shear_modulus_GPa": 34.5, "young_modulus_GPa": 92.8, "poisson_ratio": 0.35, "elastically_stable": true, "elastic_constants_GPa": {"C11": 186, "C12": 47.7, "C13": 67.7, "C22": 164, "C23": 88.6, "C33": 146, "C44": 32.0, "C55": 60.3, "C66": 19.4, "C15": 56.6, "C25": -24.0, "C35": -15.6, "C46": -4.5}, "density_g_per_cm3": 4.84, "hydrostatic_bulk_modulus_GPa": 99.3, "bulk_modulus_bounds_GPa": [99.3, 100], "shear_modulus_bounds_GPa": [27.2, 41.8], "universal_anisotropy_index": 2.7, "bulk_over_shear_modulus": 2.89, "young_moduli_along_x_y_z_GPa": [80.1, 100, 77.6], "linear_compressibilities_along_x_y_z_per_TPa": [4.13, 3.07, 2.88], "longitudinal_sound_speed_km_per_s": 5.49, "transverse_sound_speed_km_per_s": 2.67, "mean_sound_speed_km_per_s": 3.0, "debye_temperature_K": 375, "minimum_lattice_thermal_conductivity_W_per_m_K": 1.1}, "ground_state": {"method": "r²SCAN", "program": "dft", "energy_above_hull_meV_per_atom": 33, "magnetic_order": "none"}, "notes_on_the_results": {"notes": ["The crystal is so anisotropic that its polycrystal's shear modulus, and what follows from that, is only a rough guide."]}, "run_times": {"this_property": ["r²SCAN relaxation in a fixed cell for the elastic constants, 9 runs (14 atoms, 128 k-points): from 10 s (2 steps) to 18 s (4 steps) on 16 vCPUs (AMD EPYC), summing to 2.1 min."]}}